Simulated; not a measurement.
{"formula": "LaFeIrGe2", "space_group": "I-4m2", "property": "magnetic ordering temperature, exchange couplings and magnons", "method": {"name": "r²SCAN linear response, with a classical Monte Carlo", "program": "The DFT code and UppASD 6.0.2"}, "notes": ["The spins are turned slightly, with all the electrons free to relax, and the energy is mapped on E = −Σ J e·e over pairs of unit vectors, so a positive J favours parallel spins.", "The response is on a k-mesh of 675 points, with 112 empty bands and a smearing of 0.1 eV.", "The model leaves out anisotropy, which can hold a collinear order against a small gain.", "The Curie–Weiss temperature is much rougher than an ordering temperature, and can have the wrong sign where couplings compete.", "A coupling's neighbours are the number of such pairs that an atom of its first site has, on average.", "The values leave out spin–orbit coupling.", "The remaining notes are on the crystal's structure and ground state.", "r²SCAN puts the magnetic metals Cr, Fe and Co too low in energy beside many of their compounds, so one that has been made can seem unstable, most of all where that element is among its competing phases.", "r²SCAN can give a metal moments that are too large, or that the real one lacks, and can choose the wrong order."], "caution": "Some of these results are doubtful; see the notes after them.", "structure": {"cell": {"a": 4.18, "c": 10.657}, "sites": [["La", "2a", 0, 0, 0], ["Fe", "2c", 0, 0.5, 0.25], ["Ir", "2d", 0, 0.5, 0.75], ["Ge", "4e", 0, 0, 0.3735]], "relaxed_in": "r²SCAN", "starting_structure": "a guess, made by putting other elements into a structure that a learned potential had relaxed, and scaling its cell"}, "values": {"neel_temperature_K": null, "mean_field_temperature_K": null, "curie_weiss_temperature_K": -448, "model_keeps_the_order": false, "magnon_bandwidth_meV": null, "mean_spins_with_what_they_induce_μB": {"Fe": 3.11}, "chief_couplings": [{"pair": "Fe–Fe", "distance_Å": 4.18, "neighbours": 4, "spins": "opposed", "J_meV": -27.9}, {"pair": "Fe–Fe", "distance_Å": 5.91, "neighbours": 2, "spins": "parallel", "J_meV": 7.0}, {"pair": "Fe–Fe", "distance_Å": 5.91, "neighbours": 2, "spins": "parallel", "J_meV": -0.6}, {"pair": "Fe–Fe", "distance_Å": 6.09, "neighbours": 4, "spins": "parallel", "J_meV": -2.7}, {"pair": "Fe–Fe", "distance_Å": 6.09, "neighbours": 4, "spins": "opposed", "J_meV": -1.7}, {"pair": "Fe–Fe", "distance_Å": 8.49, "neighbours": 16, "spins": "half opposed", "J_meV": 0.5}]}, "ground_state": {"method": "r²SCAN", "program": "dft", "energy_above_hull_meV_per_atom": 77, "magnetic_order": "antiferromagnetic"}, "notes_on_the_results": {"notes": ["In this calculation it is a metal.", "All of one atom's couplings add up to: Fe +122 meV. In such a sum each counts as positive where it favours this order. The model fades them out between 7 and 14 Å, and each sum is of the faded ones, though the chief couplings are given whole. Pairs that the crystal's symmetry relates have different couplings in this order, which no Heisenberg model on a rigid lattice would give. One cause may be that the order strains the cell, so that the pairs' lengths differ from those listed by up to 0.04 Å. The couplings are therefore averaged, and then add up to: Fe +129 meV. In the model, parallel spins lie 122 meV per spin above this order, with the structure held.", "In the model this order is stable against every small turn, so no spiral, canting or other order lies lower. That is for the averaged couplings. With those that were calculated, a small turn lowers this order's energy markedly, so a canted state or another order may lie lower.", "In a classical Monte Carlo (UppASD) it orders at 279 K, against 497 K in mean field. In one direction its order has next to no stiffness, since its layers or chains are hardly coupled or since couplings cancel, and a lone layer or chain of such spins never quite orders. So the Monte Carlo's figure is only an estimate: the temperature at which the order spreads across the finite sample that was simulated, or across one of its layers. Whether and where the real crystal orders would depend on its anisotropy and on quantum fluctuations, which are left out.", "Magnons, by UppASD's linear spin-wave theory without anisotropy: their band is 93 meV wide, and long waves travel at 43 km/s in the fastest direction and 8.4 in the slowest. The higher magnons would be broadened by the electrons' spin flips.", "Since the couplings that were calculated leave this order far from stable, neither its ordering temperatures nor its magnons count as values.", "The remaining notes are on the crystal's structure and ground state.", "In its magnetic order, a distortion strains the crystal by up to 0.7%, which is averaged out in the structure that is given."]}, "run_times": {"this_property": ["r²SCAN single point (10 atoms, 96 k-points, spin-polarised, light settings): 13 s on 4 vCPUs (AMD EPYC).", "r²SCAN single point with exchange couplings (10 atoms, 675 k-points, spin-polarised): 29 min on 16 vCPUs (AMD EPYC).", "UppASD, classical Heisenberg Monte Carlo temperature scan with the model's ground state and spin waves (2 spins and 126 couplings per cell, supercells of some thousands of spins): 27 s on 16 vCPUs (Intel Xeon).", "Together these used 7.8 vCPU-hours."]}}